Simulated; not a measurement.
{"formula": "ScTaPt2Sn2", "space_group": "Pmn2_1", "property": "effective masses", "method": {"name": "r²SCAN without spin–orbit coupling or phonons, as the bare bands' conductivity masses, averaged over each edge's carriers at 300 K", "program": "The DFT code and BoltzTraP2 26.3.1", "known_error": "In our tests against HSE06 with spin–orbit coupling, r²SCAN's mean masses were 8% off for the electrons of 12 semiconductors and 13% off for the holes of nine, which were mostly too light."}, "notes": ["A carrier's mass is the harmonic mean over directions.", "The distance to the next band is the least at one k-point, among the states within 0.1 eV of the edge.", "Spin–orbit coupling on its heavy atoms can change the masses markedly.", "Coordinates of k are in the reciprocal axes of the conventional cell.", "The remaining notes are on the crystal's structure and ground state.", "In an intermetallic compound, boride, carbide or silicide of a transition metal, the gap in r²SCAN can be too wide as well as too narrow."], "caution": "Some of these results are doubtful; see the notes after them.", "structure": {"cell": {"a": 4.445, "b": 8.907, "c": 6.295}, "sites": [["Sc", "2a", 0, 0.1225, 0], ["Ta", "2a", 0, 0.6249, 0.0096], ["Pt", "2a", 0, 0.386, 0.2687], ["Pt", "2a", 0, 0.8635, 0.243], ["Sn", "2a", 0, 0.1218, 0.4953], ["Sn", "2a", 0, 0.6303, 0.5165]], "relaxed_in": "r²SCAN", "starting_structure": "a calculated one from the Open Quantum Materials Database"}, "values": {"electron_mass_mₑ": 0.95, "electron_masses_by_direction_mₑ": {"along c": 0.71, "along a": 0.94, "along b": 1.4}, "electron_density_of_states_mass_mₑ": 1.4, "effective_density_of_conduction_states_at_300_K_per_cm3": 4.3e+19, "conduction_bottom_at": "zone-boundary point k = (0.5, 0, 0)", "distance_to_the_next_conduction_band_eV": 0.0, "hole_mass_mₑ": 0.82, "hole_masses_by_direction_mₑ": {"along a": 0.4, "along c": 0.99, "along b": 7.4}, "hole_density_of_states_mass_mₑ": 1.2, "effective_density_of_valence_states_at_300_K_per_cm3": 3.5e+19, "valence_top_at": "zone-boundary point k = (0, 0.5, 0)", "distance_to_the_next_valence_band_eV": 0.16}, "ground_state": {"method": "r²SCAN", "program": "dft", "energy_above_hull_meV_per_atom": 14, "magnetic_order": "none"}, "notes_on_the_results": {"notes": ["Two bands meet at the conduction bottom.", "With spin–orbit coupling the valence top is at Γ, so the holes' masses may differ from these.", "The remaining notes are on the crystal's structure and ground state.", "The crystal lies 14 meV per atom above another structure of this formula, one from our own calculations in space group I-42d."]}, "run_times": {"this_property": ["r²SCAN single point with band energies, 2 runs (12 atoms, 96 k-points): 23 s (bands at 1 k-point) and 55 s (bands at 48 k-points) on 4 vCPUs (AMD EPYC).", "r²SCAN single point with band energies, 5 runs (12 atoms, 96 k-points): from 22 s (bands at 189 k-points) to 37 s (bands at 320 k-points) on 16 vCPUs (AMD EPYC), summing to 2.5 min.", "BoltzTraP2, band interpolation and Boltzmann transport (12 atoms, 7 bands, 688 irreducible k-points): 19 s on 4 vCPUs (AMD EPYC).", "Together these used 46 vCPU-minutes."]}}